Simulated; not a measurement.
{"formula": "AlN", "space_group": "F-43m", "property": "the optical frequencies, with the atoms that move in each", "method": {"name": "lattice dynamics at Γ, starting from the crystal as relaxed in HSE06", "program": "our DFT code", "run_in": "HSE06", "as_run": ["Our DFT code calculated the vibrations at Γ by perturbation theory in HSE06, for the relaxed crystal."], "in_general": "The harmonic frequencies at the zone centre of the primitive cell are calculated in the ground state's own method and magnetic order, for a metal or an insulator. They leave out the longitudinal shift, anharmonicity and the rest of the zone, so they can't show that a crystal is stable. Against 15 or more crystals' measurements, r²SCAN's and HSE06's highest frequency was typically 2 or 3% off, more if soft. Our DFT code gives the force constants, or VASP the forces on displaced atoms, from which our own scripts take them. The scripts impose the crystal's symmetry and the acoustic sum rule, and find the modes."}, "notes": ["Our DFT code calculated the vibrations at Γ by perturbation theory in HSE06, for the relaxed crystal."], "values": {"lowest_optical_vibration_at_Γ_in_cm⁻¹": 665, "highest_vibration_at_Γ_without_the_longitudinal_shift_in_cm⁻¹": 665}, "structure": {"cell": {"a": 4.365}, "sites": [["Al", "4a", 0, 0, 0], ["N", "4c", 0.25, 0.25, 0.25]], "relaxed_in": "HSE06", "starting_structure": "a calculated one from the Materials Cloud three-dimensional crystals database, as copied in the data set Massive Atomic Diversity"}, "notes_on_the_results": {"notes": ["Optical vibrations at Γ in cm⁻¹: 665 (×3). Its kinetic energy is 66% N and 34% Al. In a polar crystal these are the transverse frequencies.", "Each element's frequency in cm⁻¹, if one of its atoms moved in every primitive cell, all in step, with the other atoms held, as a root mean square over sites and directions: Al 389 and N 539. That leaves out the forces between an atom and its own copies, the nearest 3.1 Å away, so an atom that moved alone could be far faster. The root mean square of all the frequencies at Γ, with the three acoustic ones as zero, is 470 cm⁻¹."]}, "run_times": {"this_calculation": ["Our DFT code, HSE06 DFPT Γ-point phonons with their ground state (2 atoms, 432 k-points): 13 s on 16 vCPUs (Intel Xeon)."]}}